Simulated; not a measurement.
{"formula": "Tl3TaS4", "space_group": "I-43m", "property": "second-order optical susceptibility", "method": {"name": "r²SCAN perturbation theory to third order, for the electrons at low frequency with the ions held, on the structure from r²SCAN+rVV10", "program": "The DFT code, with our own scripts for the figures over directions", "known_error": "In our tests on 17 crystals with gaps over 1.5 eV in r²SCAN, a main entry was typically 15% from the one measured with infrared light and at worst 3 times it, in NaNO₂, and small entries were far rougher."}, "notes": ["The response has local fields but no excitons, and keeps r²SCAN's own gap, which is about 2.8 eV on its k-mesh, though a mesh can miss the band edges.", "d is half of χ⁽²⁾, in Voigt's notation with x, y and z along a, b and c. Symmetry, and Kleinman's at low frequency, gives the entries that aren't listed, and all change sign in the inverted crystal.", "A powder's d is Kurtz and Perry's root mean square over orientations, which ignores phase matching. The largest d is a size, without its sign.", "A direction in square brackets is a lattice vector's.", "The tests that give the known error had no compound of Tl.", "The values leave out spin–orbit coupling.", "The remaining notes are on the crystal's structure and ground state.", "The gap in r²SCAN+rVV10 is typically 20 to 30% too narrow, by our tests.", "With spin–orbit coupling a gap in r²SCAN+rVV10 is usually too narrow, so it needn't be nearer the real one than the gap without."], "structure": {"cell": {"a": 7.652}, "sites": [["Tl", "6b", 0, 0.5, 0.5], ["Ta", "2a", 0, 0, 0], ["S", "8c", 0.1718, 0.1718, 0.1718]], "relaxed_in": "r²SCAN+rVV10", "starting_structure": "a measured one from the Crystallography Open Database"}, "values": {"powder_d_pm_per_V": 6.99, "largest_d_with_pump_and_harmonic_polarised_alike_pm_per_V": 9.55, "light_polarised_for_that_d": "along [111]", "d_pm_per_V": {"d14": 8.27}, "refractive_index": 2.526, "miller_ratio_pm_per_V": 0.045}, "ground_state": {"method": "r²SCAN+rVV10", "program": "dft", "energy_above_hull_meV_per_atom": 0, "magnetic_order": "none"}, "notes_on_the_results": {"notes": ["Miller's ratio is the powder's d over the cube of the mean linear susceptibility. The run bounds its own numerical error at 0.01 pm/V in an entry of d."]}, "run_times": {"this_property": ["r²SCAN DFPT Raman tensors and χ⁽²⁾ with their ground state (8 atoms, 4×4×4 k-mesh, 6×6×6 k-mesh for the density and further k-points of its own for the field's response): 26 s on 16 vCPUs (AMD EPYC)."]}}